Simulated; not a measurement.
{"formula": "YTaO4", "space_group": "I4_1/a", "property": "point defect", "of": {"defect": "Cl on O's site"}, "method": {"name": "HSE06 supercell at one k-point, with the atoms held where r²SCAN left them after a search in PBEsol, and corrected for its size", "program": "VASP 6.6.1, with our DFT code for the band gap and the permittivities, and pydefect 0.10.1 for the correction"}, "notes": ["Charges from +1 to −3 were calculated, in a supercell of 60 atoms whose images lie 9.9 Å apart. There, at one mean-value k-point, away from Γ, VASP relaxed 17 defect structures with PBEsol, and then, with r²SCAN, the best at each charge that the defect held. A relaxation stops, often at its first step in the second functional, once it is predicted to gain under 4 meV more in the first or 8 meV in the second, and that gain is counted. One that runs out of steps may have up to 50 meV left. The size correction (after Kumagai and Oba) uses a static permittivity of 15 to 21 by axis.", "Only the nearest neighbours are listed, so longer bonds may be left out.", "The remaining notes are on the crystal's structure and ground state.", "In a wide-gap oxide of Ti, V, Nb, Ta, Mo or W, the gap in r²SCAN is typically 0 to 15% below the measured edge of absorption, by our tests."], "caution": "Some of these results are doubtful; see the notes after them.", "structure": {"origin_choice": 2, "cell": {"a": 5.198, "c": 10.96}, "sites": [["Y", "4a", 0, 0.25, 0.125], ["Ta", "4b", 0, 0.25, 0.625], ["O", "16f", 0.1793, 0.0015, 0.7156]], "relaxed_in": "r²SCAN", "starting_structure": "a guess, made by putting other elements into another crystal's structure, and relaxing or resizing it with learned potentials"}, "values": {"host_band_gap_eV": 6.06, "stable_charges": [1, 0, -1], "further_charges_may_be_stable": true, "transition_levels": [{"charges": "+1/0", "above_valence_band_eV": 4.73, "below_conduction_band_eV": 1.33}, {"charges": "0/-1", "above_valence_band_eV": 4.75, "below_conduction_band_eV": 1.31}]}, "ground_state": {"method": "r²SCAN", "program": "our DFT code", "energy_above_hull_meV_per_atom": 15, "magnetic_order": "none"}, "notes_on_the_results": {"notes": ["VASP then ran HSE06 on six of the defect's structures and on the perfect cell, with the atoms held. Those are the states that were stable in r²SCAN or might become so, and the hybrid hasn't tested any other charge. The valence-band top is the perfect cell's highest level, moved by r²SCAN's step from its k-point to the true top, and the gap of 6.1 eV is HSE06's by our DFT code. These values leave out spin–orbit coupling, which narrows the ground state's gap by 0.02 eV.", "The study in r²SCAN has these doubts. A charge more negative than −1 would be unusual for this defect, and isn't counted. Its last electrons may be trapped on the host's atoms beside it. By this method an electron also traps itself in the perfect crystal, by 0.72 eV, so no more than the rest of its depth binds it to the defect. Whether a charge more negative than 0 is stable isn't known, since that turns on an energy that this method can't give. The hybrid ran only on its structures, so a level beside a charge of −3 isn't settled here either.", "As the Fermi level rises through the gap, the defect's charge seems to go from +1 to 0, then −1, then −3. (+1/0) lies 4.73 eV above the valence-band top and 1.33 eV below the conduction-band bottom. (0/−1) lies 4.75 eV above the valence-band top and 1.31 eV below the conduction-band bottom. (−1/−3) isn't settled, and came out 4.95 eV above the valence-band top and 1.11 eV below the conduction-band bottom. It takes more than one electron at once, but there the charge −2 lies 0.03 eV higher, so near that a negative U isn't shown.", "Counting from the valence-band top, the study from r²SCAN's energies, in the same gap, has (+1/0) at 4.39 eV; (0/−3) unsettled at 4.98 eV. That study's energy at a charge of 0 isn't plain r²SCAN's, whose self-interaction tends to spread a carrier. The trapped electron's energy is taken from its orbital, as calculated in the same structure without that carrier. Not all of that study's levels are settled.", "At a charge of +1, it has 2 Ta at 2.40 to 2.84 Å, 2 Y at 2.64 Å and 6 O at 2.77 to 2.89 Å, where O had 2 Ta at 1.88 to 2.74 Å, 2 Y at 2.34 to 2.37 Å and 6 O at 2.71 to 2.82 Å. At a charge of 0, with one unpaired electron and 83% of the atoms' spin on one Ta, it has 2 Ta at 2.38 to 2.83 Å, 2 Y at 2.62 Å and 6 O at 2.77 to 2.88 Å, where O had 2 Ta at 1.88 to 2.74 Å, 2 Y at 2.34 to 2.37 Å and 6 O at 2.71 to 2.82 Å. At a charge of −1, it has 2 Ta at 2.53 to 2.83 Å, 2 Y at 2.64 to 2.73 Å and 7 O at 2.75 to 3.00 Å, where O had 2 Ta at 1.88 to 2.74 Å, 2 Y at 2.34 to 2.37 Å and 7 O at 2.71 to 3.00 Å, and lies 0.3 Å off the site, and one Ta atom has moved 1.0 Å away from the defect's site. At a charge of −3, it has 2 Ta at 2.52 to 2.80 Å, 2 Y at 2.61 to 2.74 Å and 7 O at 2.71 to 3.06 Å, where O had 2 Ta at 1.88 to 2.74 Å, 2 Y at 2.34 to 2.37 Å and 7 O at 2.71 to 3.00 Å, and lies 0.3 Å off the site, and one Ta atom has moved 1.0 Å away from the defect's site.", "With self-interaction taken out, the study in r²SCAN traps an electron 1.66 eV from the conduction-band bottom, at a charge of 0. Methods can differ by half an eV or more on such a carrier, even on one structure.", "The charge 0 is stable by only 0.01 eV, which is within this method's error, so it may not be stable at all. In such a compound of Ta, HSE06's gap may be too wide as well as too narrow, and the levels' depths err with it.", "The remaining notes are on the crystal's structure and ground state.", "The crystal lies 15 meV per atom above another structure of this formula, a measured one (COD 1535553) in space group P2/c."], "on_the_method": {"known_error": "Twenty donors' levels were 0.13 eV from measured ones on average, but the eight deeper than 0.1 eV were 0.3 off and the worst 1.2."}}, "run_times": {"this_property": ["Our DFT code, r²SCAN single point (12 atoms, 75 k-points): 7 s on 4 vCPUs (Intel Xeon).", "Our DFT code, HSE06 single point with band energies (12 atoms, 32 k-points, bands at 4 k-points): 28 s on 16 vCPUs (Intel Xeon).", "Our DFT code, r²SCAN single point with band energies (12 atoms, 128 k-points, bands at 4 k-points): 9 s on 4 vCPUs (Intel Xeon).", "Our DFT code, r²SCAN DFPT Γ-point phonons, permittivity and Born charges with their ground state (12 atoms, 75 k-points, further k-points of its own for the field's response): 15 s on 16 vCPUs (AMD EPYC).", "pydefect, finite-size charge corrections, 28 runs: 2 to 4 s each on 4 vCPUs, summing to 69 s.", "Its runs, timed or not, include those on the perfect crystal, and the semilocal search for the defect's structures."]}}